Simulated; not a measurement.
{"formula": "Ag2BeSnS4", "space_group": "I-4", "property": "dielectric response", "method": {"name": "r²SCAN perturbation theory, at 0 K", "program": "dft"}, "notes": ["In our tests on crystals that have gaps under 1.5 eV and no Pb or Bi, the electronic permittivity was up to 40% off.", "The indices and the reflectance, at normal incidence, hold well below the gap and above the vibrations, and the polarisability is by Clausius and Mossotti's relation. A single permittivity is a mean over directions, and the single index and the reflectance follow from the mean electronic permittivity. The principal indices are listed lowest first, and the birefringence is their spread.", "Tensors have x along a and y in the plane of a and b, and a Born tensor is that of the atom at its site's listed position, with a row for each direction of the field. An element's sites are numbered in the structure's order.", "The listed frequencies are harmonic, at Γ and transverse, with each degenerate set given once. Stability away from Γ wasn't calculated.", "The static permittivity is for a cell that keeps its shape, so it leaves out any part from a piezoelectric strain.", "The values leave out spin–orbit coupling.", "The remaining notes are on the crystal's structure and ground state.", "r²SCAN puts Cu's and Ag's filled d levels too high, so such a compound's gap is typically 0.6 to 1.1 eV too narrow, and can close."], "caution": "Some of these results are doubtful; see the notes after them.", "structure": {"cell": {"a": 5.734, "c": 10.32}, "sites": [["Ag", "2a", 0, 0, 0], ["Ag", "2c", 0, 0.5, 0.25], ["Be", "2b", 0, 0, 0.5], ["Sn", "2d", 0, 0.5, 0.75], ["S", "8g", 0.2079, 0.2273, 0.6133]], "relaxed_in": "r²SCAN", "starting_structure": "a calculated one from the Alexandria database"}, "values": {"static_permittivity": 9.53, "electronic_permittivity": 6.66, "ionic_permittivity": 2.87, "refractive_index": 2.58, "principal_refractive_indices": [2.557, 2.592, 2.592], "birefringence": 0.035, "reflectance_below_the_gap": 0.195, "electronic_polarisability_Å3_per_formula_unit": 26.5, "static_permittivity_tensor": [[9.46, 0, 0], [0, 9.46, 0], [0, 0, 9.65]], "electronic_permittivity_tensor": [[6.72, 0, 0], [0, 6.72, 0], [0, 0, 6.54]], "born_charges_e": [{"site": "Ag1", "mean": 1.06, "tensor": [[1.14, -0.02, 0], [0.02, 1.14, 0], [0, 0, 0.91]]}, {"site": "Ag2", "mean": 1.06, "tensor": [[1.14, 0.1, 0], [-0.1, 1.14, 0], [0, 0, 0.92]]}, {"site": "Be", "mean": 1.88, "tensor": [[1.86, -0.47, 0], [0.47, 1.86, 0], [0, 0, 1.91]]}, {"site": "Sn", "mean": 3.25, "tensor": [[3.18, -0.1, 0], [0.1, 3.18, 0], [0, 0, 3.39]]}, {"site": "S", "mean": -1.81, "tensor": [[-1.69, 0.11, -0.07], [-0.14, -1.96, -0.64], [-0.17, -0.5, -1.78]]}], "infrared_active_frequencies_cm-1": [36, 56, 66, 97, 186, 196, 224, 258, 344, 347, 471, 505], "permittivity_that_each_adds": [0.05, 0.1, 0.0, 0.16, 0.78, 0.59, 0.06, 0.0, 0.33, 0.09, 0.26, 0.46], "other_optical_frequencies_cm-1": [241, 282, 341], "highest_polar_longitudinal_frequency_cm-1": 532}, "ground_state": {"method": "r²SCAN", "program": "dft", "energy_above_hull_meV_per_atom": 2, "magnetic_order": "none"}, "notes_on_the_results": {"notes": ["The k-mesh may be coarse for the vibrations. It wasn't refined further, since a small error in their forces would change the static permittivity by under 4%.", "The least direct gap is only 1.41 eV in r²SCAN, whose gaps are usually too narrow, so the electronic permittivity and the figures that follow from it may be too large. In our tests r²SCAN's ε∞ was 7% above measurement in GaAs, but 29% in Cu₂O, whose band edge has d states.", "Of the 2.87 that the ions add to the mean permittivity, 0.78 comes from the vibration at 186 cm⁻¹ (kinetic energy 65% S, 14% Sn and 13% Ag), 0.59 from that at 196 cm⁻¹ (73% S and 18% Sn) and 0.46 from that at 505 cm⁻¹ (86% Be and 14% S). The lowest vibration that adds 0.1 or more is at 97 cm⁻¹ (48% Ag, 38% Sn and 13% S), and adds 0.16. The polar vibrations' mean frequency, weighted by what each adds and taken over inverse squares, is 173 cm⁻¹. That leaves out those under 56 cm⁻¹, which together add only 0.05.", "The lowest optical vibration's kinetic energy is 82% Ag and 14% S, and the highest one's 86% Be and 14% S."], "on_the_method": {"known_error": "In our tests against measurements, in r²SCAN, electronic permittivities over 5, in transition metals' compounds, were typically 16% too high (12 crystals), and static ones under 20 in those compounds were 13% off (10, mostly measured at room temperature)."}}, "run_times": {"this_property": ["r²SCAN DFPT Γ-point phonons, permittivity and Born charges with their ground state (8 atoms, 128 k-points, 128-point k-mesh for the density and further k-points of its own for the field's response): 47 s on 16 vCPUs (AMD EPYC)."]}}